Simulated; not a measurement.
{"formula": "Na4RuH6", "space_group": "R-3c", "property": "electronic permittivity and Born charges", "method": {"name": "HSE06 perturbation theory, with the ions held, on the structure from r²SCAN", "program": "dft", "known_error": "In our tests of HSE06 on 19 crystals without moments, the electronic permittivity was typically 2% from the measured one, and at worst 35% too low."}, "notes": ["The indices and the reflectance, at normal incidence, hold well below the gap and above the vibrations, and the polarisability is by Clausius and Mossotti's relation. A single permittivity is a mean over directions, and the single index and the reflectance follow from the mean electronic permittivity. The principal indices are listed lowest first, and the birefringence is their spread.", "Tensors have x along a and y in the plane of a and b, and a Born tensor is that of the atom at its site's listed position, with a row for each direction of the field. An element's sites are numbered in the structure's order.", "The structure's stability wasn't tested in HSE06.", "The remaining notes are on the crystal's structure and ground state.", "The gap in r²SCAN is typically 20 to 30% too narrow, by our tests."], "structure": {"cell": {"a": 9.044, "c": 11.267}, "sites": [["Na", "6a", 0, 0, 0.25], ["Na", "18e", 0.3803, 0, 0.25], ["Ru", "6b", 0, 0, 0], ["H", "36f", 0.0307, 0.1705, 0.4115]], "relaxed_in": "r²SCAN", "starting_structure": "a calculated one from the Materials Project"}, "values": {"electronic_permittivity": 3.34, "refractive_index": 1.83, "principal_refractive_indices": [1.824, 1.824, 1.838], "birefringence": 0.014, "reflectance_below_the_gap": 0.086, "electronic_polarisability_Å3_per_formula_unit": 13.9, "electronic_permittivity_tensor": [[3.33, 0, 0], [0, 3.33, 0], [0, 0, 3.38]], "born_charges_e": [{"site": "Na1", "mean": 0.94, "tensor": [[0.78, 0, 0], [0, 0.78, 0], [0, 0, 1.25]]}, {"site": "Na2", "mean": 1.05, "tensor": [[1.02, 0, 0], [0, 1.18, 0.16], [0, 0.15, 0.95]]}, {"site": "Ru", "mean": -1.49, "tensor": [[-1.51, -0.12, 0], [0.12, -1.51, 0], [0, 0, -1.44]]}, {"site": "H", "mean": -0.43, "tensor": [[-0.12, 0.32, -0.24], [0.29, -0.74, 0.55], [-0.23, 0.59, -0.44]]}]}, "ground_state": {"method": "r²SCAN", "program": "dft", "energy_above_hull_meV_per_atom": 0, "magnetic_order": "none"}, "run_times": {"this_property": ["HSE06 single point (22 atoms, 3×3×3 k-mesh): 12 s on 16 vCPUs (AMD EPYC).", "HSE06 DFPT permittivity and Born charges with their ground state (22 atoms, 3×3×3 k-mesh, further k-points of its own for the field's response): 69 s on 16 vCPUs (AMD EPYC).", "Together these used 22 vCPU-minutes."]}}